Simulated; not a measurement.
{"title": "Later ligand exchange, on hydroxylated monoclinic HfO₂(-111), with 2.3 terminal OH and 2.3 bridging OH per nm²: first ZrCp(NMe₂)₃ binds at O–H and loses NMe₂ as HNMe₂; and in this step the grafted group loses NMe₂ as HNMe₂ to another O–H", "sort": "later ligand exchange", "process": "Steps of this sort occur in a precursor's half-cycle of atomic layer deposition. These molecules and this surface are one of many combinations that were calculated for comparison, and need not be a working process.", "equation": "O–H* + O–Zr(C₅H₅)(NMe₂)₂* → (O)₂Zr(C₅H₅)(NMe₂)* + HNMe₂", "notation": "A star marks what is bound to the surface. The atoms before a grafted atom count the surface's hydrogens that its ligands have taken, and it may be bonded to more. Cp is cyclopentadienyl and NMe₂ is dimethylamido.", "surface": "hydroxylated monoclinic HfO₂(-111), with 2.3 terminal OH and 2.3 bridging OH per nm², carrying the product of O–H* + ZrCp(NMe₂)₃ → O–Zr(C₅H₅)(NMe₂)₂* + HNMe₂. Its Zr atom is bonded to two O of the face's own", "molecules": ["ZrCp(NMe₂)₃, (cyclopentadienyl)tris(dimethylamido)zirconium", "HNMe₂, dimethylamine"], "series": [{"series": "on several surfaces: first ZrCp(NMe₂)₃ binds at X–H and loses NMe₂ as HNMe₂; and in this step the grafted group loses NMe₂ as HNMe₂ to another X–H", "what_changes": "the surface", "here": "hydroxylated monoclinic HfO₂(-111), with 2.3 terminal OH and 2.3 bridging OH per nm²"}, {"series": "on hydroxylated monoclinic HfO₂(-111), with 2.3 terminal OH and 2.3 bridging OH per nm²: first M(C₅H₅)(NMe₂)₃ binds at O–H and loses NMe₂ as HNMe₂; and in this step the grafted group loses NMe₂ as HNMe₂ to another O–H", "what_changes": "the central atom M", "here": "Zr"}, {"series": "on hydroxylated monoclinic HfO₂(-111), with 2.3 terminal OH and 2.3 bridging OH per nm²: first a precursor of Zr binds at O–H and loses NMe₂ as HNMe₂; and in this step the grafted group loses NMe₂ as HNMe₂ to another O–H", "what_changes": "the rest of the precursor", "here": "ZrCp(NMe₂)₃"}, {"series": "on hydroxylated monoclinic HfO₂(-111), with 2.3 terminal OH and 2.3 bridging OH per nm²: ZrCp(NMe₂)₃ loses one NMe₂ after another, the first as it arrives from the gas", "what_changes": "the number of ligands already lost", "here": 1}], "method": {"slab": "The slab was cut from the bulk crystal, with 3 trilayers, of which the lowest is held. Water was split on it, at places that were sought with the learned potential PET-MAD and ranked in r²SCAN+rVV10. Its back has the same ending, which is held too. The cell has r²SCAN+rVV10's own lattice constants. A terminal OH can lean over to bridge two Hf at almost no change of energy, so an adsorbate can move it. On the like face of ZrO₂ every OH is bridging. For this record DFT relaxed all but the 45 held atoms of the slab's 154 (Hf₃₆ZrC₉H₂₈N₂O₇₈), in a periodic cell of 11.87 by 12.09 Å at 114° (1.31 nm²) that is 27.5 Å high.", "dft": "Plane-wave PAW DFT in our DFT code, with a cutoff of 540 eV (around which the plane waves fade out), the Γ point alone, Gaussian smearing of 0.01 eV and a dipole correction. Each gas is one molecule in a box, at the same cutoff. Structures were converged on r²SCAN+rVV10's own forces, to 0.03 eV/Å unless a doubt says otherwise, by our optimiser, in which a learned potential only chooses the next point. Each energy is then a single point with a search for lower electronic states, magnetic ones included. The values in HSE06-D3(BJ), rev-vdW-DF2, RPBE and ωB97M-V are such single points on r²SCAN+rVV10's structures, and not those methods' own minima or saddles. RPBE has no dispersion term, so can put a state that dispersion binds, as it does a large adsorbed molecule, far too high.", "search": "Paths were searched with the potential PET-MAD (PET-MAD-S 1.6, learned from r²SCAN without spin), with D3(BJ) added. From 16 choices of reacting atoms it relaxed 215 poses with the bonds half made, tried to climb from 32 of them to saddles, and drove the bonds from 20 other starts, and found 38 paths, repeats included. The choices were of these sorts: at an OH bonded to two Hf, with that group's own hydrogen; at an O atom bonded to three Hf, with the proton of a neighbour, an OH bonded to two Hf; with the proton of an OH bonded to two Hf, the Zr keeping the bonds that it has. A second learned potential made 183 further searches for saddles. 5 of the lowest paths were then tried in DFT. The record gives one that runs downhill from the gas if there is one, and otherwise the lowest, preferring those without side reactions. Each saddle has a negative curvature in DFT, and was followed down on both sides. A lower path, or another reaction altogether, may exist.", "zero_point_terms": "They are harmonic, from the vibrations of 15 atoms at and around the reacting bonds, with all the others held. Each is for r²SCAN+rVV10's own states, and needn't suit a method whose value is between others.", "warnings": "The optimiser's points go through the program's interface for dynamics, which can warn of a trajectory's energy whenever the search jumps to an unrelated structure. A real change of electronic state at a given structure shows against its single point, and is then listed as a doubt."}, "known_errors": ["This sort of step missed our check against measurements. Against 4 measured apparent activation energies, of silanes with silica's OH and of water with Al–CH₃, with zero-point terms added, r²SCAN+rVV10 was off by 0.27 eV on average (31% of their mean size), and too low in 2. On the same structures the error was 0.26 eV (30%) in HSE06-D3(BJ), 0.28 eV (33%) in rev-vdW-DF2, 0.48 eV (56%) in RPBE. Of 5 differences over 0.3 eV between those cases, r²SCAN+rVV10 had the right sign in 3, and was off by 0.45 eV (55%) on average. One reference was measured in supercritical CO₂, and one is our slope through two measured rates. No barrier of a metal precursor, or on a nitride, was checked. As a rough test of energies, one molecule's ligand exchanges in r²SCAN+rVV10 released this share of a whole cycle's measured heat, which includes the film's condensation: 72% for Al₂O₃.", "In 97 random steps of this kind, searched with one potential, a second search with twice the tries found a path more than 0.1 eV lower, or one with no barrier, in 16, where barriers averaged 0.9 eV. Three slower ones hadn't ended, and neither search can find a mechanism that wasn't among its routes.", "On our structures, mostly of non-metals, VASP's single points repeated 133 of r²SCAN+rVV10's barriers to 0.008 eV on average (1% of their mean size), and 159 reaction energies to 0.012 eV (1%). A finer k-mesh moved such values by under 0.01 eV on average (under 1%), and by 0.17 eV at most.", "Energies are electronic ones, extrapolated to no smearing, with no zero-point, thermal or entropy terms and no spin–orbit coupling. They hold for this slab and coverage, and the slab's size wasn't varied for this case."], "doubts": ["Some of these results are doubtful; see the notes after them."], "reacting_bonds": {"site_and_mechanism": "with the proton of an OH bonded to two Hf, the Zr keeping the bonds that it has", "bonds_to_form": ["H119–N138"], "bonds_to_break": ["O116–H119"], "bonds_free_to_break_or_stay": ["Hf100–N138", "Zr126–N138"]}, "outcome": "One saddle was found on the path. The path's largest rise is from the surface before the step to the products apart.", "values": [{"quantity": "barrier", "definition": "The energy of the saddle less that of the surface before the step. The path itself starts 1.11 eV above the latter, and no barrier between those two was calculated.", "eV": {"r²SCAN+rVV10": 1.22, "HSE06-D3(BJ)": 1.31, "rev-vdW-DF2": 1.11, "RPBE": 0.99, "ωB97M-V": 1.36}, "agreement": "The slab's 4 methods with dispersion span 0.25 eV, or 20% of r²SCAN+rVV10's value.", "zero_point_term_to_add_eV": {"r²SCAN+rVV10": -0.15}}, {"quantity": "reverse barrier", "definition": "The energy of the saddle less that of the path's end.", "eV": {"r²SCAN+rVV10": 0.4, "HSE06-D3(BJ)": 0.44, "rev-vdW-DF2": 0.41, "RPBE": 0.58, "ωB97M-V": 0.49}, "agreement": "The slab's 4 methods with dispersion span 0.09 eV, or 22% of r²SCAN+rVV10's value.", "zero_point_term_to_add_eV": {"r²SCAN+rVV10": -0.18}}, {"quantity": "largest rise", "definition": "Each method's own largest rise from one state to a later one, between the reactants and the products, among the states that it calculated. In r²SCAN+rVV10 it's from the surface before the step to the products apart.", "eV": {"r²SCAN+rVV10": 1.45, "HSE06-D3(BJ)": 1.43, "rev-vdW-DF2": 1.2, "RPBE": 0.99, "ωB97M-V": 1.55}, "agreement": "The slab's 4 methods with dispersion span 0.35 eV, or 24% of r²SCAN+rVV10's value.", "zero_point_term_to_add_eV": {"r²SCAN+rVV10": -0.06}}, {"quantity": "reaction energy", "definition": "The energy of the products apart less that of the surface before the step. It's negative where the step releases energy. The surface after was relaxed from this path's end, and may not be in its lowest form.", "eV": {"r²SCAN+rVV10": 1.45, "HSE06-D3(BJ)": 1.43, "rev-vdW-DF2": 1.2, "RPBE": -0.09, "ωB97M-V": 1.55}, "agreement": "The slab's 4 methods with dispersion agree on the sign, and span 0.35 eV, or 24% of r²SCAN+rVV10's value. RPBE, without dispersion, has the opposite sign to r²SCAN+rVV10.", "zero_point_term_to_add_eV": {"r²SCAN+rVV10": -0.06}}, {"quantity": "reaction energy to the lowest product found", "definition": "The same equation's energy, to the lowest product of a separate search over sites and conformers, which a learned potential proposed and DFT relaxed. No path to that product was calculated. This case's series take this value. Its route or site, before it relaxed: at an O atom bonded to three Hf, with the proton of a neighbour, an OH bonded to two Hf. In it Hf100 is bonded to O121, O112, O94, O79, O103, O88 and O109; O103 is bonded to Hf91, Hf99, Hf100 and Zr126; O116 is bonded to Hf91, Zr126 and Hf107.", "eV": {"r²SCAN+rVV10": 0.97, "HSE06-D3(BJ)": 0.97, "rev-vdW-DF2": 0.77, "RPBE": -0.45, "ωB97M-V": 0.99}, "agreement": "The slab's 4 methods with dispersion agree on the sign, and span 0.22 eV, or 23% of r²SCAN+rVV10's value. RPBE, without dispersion, has the opposite sign to r²SCAN+rVV10."}, {"quantity": "reaction energy before anything leaves", "definition": "The energy of the path's end less that of the surface before the step.", "eV": {"r²SCAN+rVV10": 0.82, "HSE06-D3(BJ)": 0.87, "rev-vdW-DF2": 0.7, "RPBE": 0.4, "ωB97M-V": 0.86}, "agreement": "The slab's 4 methods with dispersion agree on the sign, and span 0.17 eV, or 21% of r²SCAN+rVV10's value. RPBE, without dispersion, has the same sign as r²SCAN+rVV10.", "zero_point_term_to_add_eV": {"r²SCAN+rVV10": 0.04}}, {"quantity": "desorption energy of what leaves", "definition": "The energy of the products apart less that of the path's end. It includes the surface's relaxation afterwards, and no barrier to it was searched for.", "eV": {"r²SCAN+rVV10": 0.63, "HSE06-D3(BJ)": 0.56, "rev-vdW-DF2": 0.5, "RPBE": -0.49, "ωB97M-V": 0.68}, "agreement": "The slab's 4 methods with dispersion agree on the sign, and span 0.18 eV, or 29% of r²SCAN+rVV10's value. RPBE, without dispersion, has the opposite sign to r²SCAN+rVV10.", "zero_point_term_to_add_eV": {"r²SCAN+rVV10": -0.09}}], "rate_constants": {"about": "log₁₀ of rates in s⁻¹ over one saddle at one site, by harmonic transition-state theory. Each takes its method's energies, and r²SCAN+rVV10's quantum vibrations of the atoms that the zero-point terms cover, with those under 50 cm⁻¹ raised to that. The spread is that of the methods with dispersion. It isn't the whole error, since tunnelling, other paths, anharmonic motion and the other atoms' entropy are left out. None is given where a barrier is too low for the theory, or from a molecule that the method binds by under 3kT. They haven't been checked against measurements, and aren't rates of growth or etching.", "tables": [{"of": "From the surface before the step over the saddle. The products lie above this saddle, so the whole step can be far slower.", "rates": [{"celsius": 100, "log10_per_second": {"r²SCAN+rVV10": -1.5, "HSE06-D3(BJ)": -2.6, "rev-vdW-DF2": 0.1, "RPBE": 1.7, "ωB97M-V": -3.3}, "spread_in_decades": 3.4}, {"celsius": 200, "log10_per_second": {"r²SCAN+rVV10": 1.6, "HSE06-D3(BJ)": 0.8, "rev-vdW-DF2": 2.9, "RPBE": 4.2, "ωB97M-V": 0.3}, "spread_in_decades": 2.6}, {"celsius": 300, "log10_per_second": {"r²SCAN+rVV10": 3.7, "HSE06-D3(BJ)": 3.0, "rev-vdW-DF2": 4.8, "RPBE": 5.8, "ωB97M-V": 2.6}, "spread_in_decades": 2.2}, {"celsius": 400, "log10_per_second": {"r²SCAN+rVV10": 5.2, "HSE06-D3(BJ)": 4.5, "rev-vdW-DF2": 6.0, "RPBE": 6.9, "ωB97M-V": 4.2}, "spread_in_decades": 1.8}]}, {"of": "Backwards from the path's end over the saddle. The molecule can desorb instead, so this doesn't rank gases by how readily they react.", "rates": [{"celsius": 100, "log10_per_second": {"r²SCAN+rVV10": 9.3, "HSE06-D3(BJ)": 8.9, "rev-vdW-DF2": 9.3, "RPBE": null, "ωB97M-V": 8.1}, "spread_in_decades": 1.2}, {"celsius": 200, "log10_per_second": {"r²SCAN+rVV10": 10.0, "HSE06-D3(BJ)": 9.6, "rev-vdW-DF2": 10.0, "RPBE": null, "ωB97M-V": 9.1}, "spread_in_decades": 0.9}, {"celsius": 300, "log10_per_second": {"r²SCAN+rVV10": 10.4, "HSE06-D3(BJ)": 10.1, "rev-vdW-DF2": 10.4, "RPBE": null, "ωB97M-V": 9.7}, "spread_in_decades": 0.7}, {"celsius": 400, "log10_per_second": {"r²SCAN+rVV10": 10.7, "HSE06-D3(BJ)": 10.5, "rev-vdW-DF2": 10.7, "RPBE": null, "ωB97M-V": 10.1}, "spread_in_decades": 0.6}]}]}, "states": {"about": "All of these are r²SCAN+rVV10's, unless a key names another method. An atom's number is its place in the cell, and a bonded neighbour is any atom within about 1.3 times the sum of the covalent radii, which at a saddle can be a mere contact. Energies count from the surface before the step, with any arriving gas far away. An imaginary wavenumber is from DFT's curvature along a direction that the optimiser's model gave, so its size is a lower limit. A slab's gap and edges are those of the whole thin slab at its k-points, surface states and underside included, so they aren't the material's own. Where a molecule has no bound empty level, its LUMO is a state of its box. The dipole is the whole cell's, and is positive where its positive end is on top.", "in_order": [{"state": "the surface before the step", "is": "a minimum", "energy_eV": 0.0, "lengths_Å": {"H119–N138": 4.81, "O116–H119": 0.99, "Hf100–N138": 2.36, "Zr126–N138": 2.24}, "bonded_neighbours_Å": {"Hf100": "O79 2.10, O94 2.11, O112 2.11, O103 2.12, O109 2.20, O88 2.27, N138 2.36", "O116": "H119 0.99, Hf91 2.12, Hf107 2.16", "H119": "O116 0.99", "Zr126": "O121 1.95, O109 2.23, N138 2.24, N147 2.27, C129 2.59, C128 2.59, C130 2.60, C131 2.61, C127 2.62, C137 2.73", "N138": "C139 1.47, C137 1.47, Zr126 2.24, Hf100 2.36"}, "bader_charges_e": {"Hf100": 2.71, "O116": -1.32, "H119": 0.63, "Zr126": 2.38, "N138": -1.25}, "gap_eV": {"r²SCAN+rVV10": 4.09, "HSE06-D3(BJ)": 5.06}, "band_edges_from_the_vacuum_eV": {"r²SCAN+rVV10": {"highest_filled": -5.76, "lowest_empty": -1.67}, "HSE06-D3(BJ)": {"highest_filled": -6.33, "lowest_empty": -1.27}}, "dipole_e_Å": 0.4}, {"state": "the path's start", "is": "a minimum", "energy_eV": 1.11, "lengths_Å": {"H119–N138": 1.91, "O116–H119": 0.99, "Hf100–N138": 3.54, "Zr126–N138": 2.13}, "other_bonds_since_the_reactants": "Hf106–O122 and Zr126–C139 formed, and Zr126–C137 parted"}, {"state": "the saddle", "is": "a saddle", "energy_eV": 1.22, "lengths_Å": {"H119–N138": 1.37, "O116–H119": 1.17, "Hf100–N138": 3.6, "Zr126–N138": 2.25}, "angles_deg": {"O116–H119–N138": 168, "Hf100–N138–H119": 71, "Zr126–N138–H119": 100}, "imaginary_wavenumber_per_cm": 698, "bonded_neighbours_Å": {"Hf100": "O79 1.97, O103 2.07, O112 2.08, O94 2.10, O109 2.22, O88 2.24", "O116": "H119 1.17, Hf91 2.06, Hf107 2.11", "H119": "O116 1.17", "Zr126": "O121 1.99, O109 2.29, N147 2.17, N138 2.25, H144 2.31, C131 2.57, C129 2.57, C128 2.57, C130 2.57, C127 2.59, C139 2.70", "N138": "C139 1.45, C137 1.46, Zr126 2.25"}, "bader_charges_e": {"Hf100": 2.67, "O116": -1.3, "H119": 0.57, "Zr126": 2.4, "N138": -1.2}, "gap_eV": {"r²SCAN+rVV10": 3.68, "HSE06-D3(BJ)": 4.69}, "dipole_e_Å": 0.56, "other_bonds_since_the_reactants": "Hf106–O122, Zr126–C139 and Zr126–H144 formed, and Zr126–C137 parted"}, {"state": "the path's end", "is": "a minimum", "energy_eV": 0.82, "lengths_Å": {"H119–N138": 1.03, "O116–H119": 2.15, "Hf100–N138": 3.49, "Zr126–N138": 2.39}, "bonded_neighbours_Å": {"Hf100": "O79 1.96, O112 2.07, O103 2.08, O94 2.08, O109 2.19, O88 2.24", "O116": "Hf91 1.97, Hf107 2.01", "H119": "N138 1.03", "Zr126": "O121 1.95, O109 2.18, N147 2.16, N138 2.39, C131 2.58, C130 2.59, C129 2.60, C128 2.61, C127 2.61", "N138": "H119 1.03, C137 1.47, C139 1.48, Zr126 2.39"}, "bader_charges_e": {"Hf100": 2.66, "O116": -1.28, "H119": 0.44, "Zr126": 2.41, "N138": -1.15}, "gap_eV": {"r²SCAN+rVV10": 3.85, "HSE06-D3(BJ)": 4.8}, "dipole_e_Å": 0.69, "other_bonds_since_the_reactants": "Hf106–O122 formed, and Zr126–C137 parted"}, {"state": "the surface after the step", "is": "a minimum", "bonded_neighbours_Å": {"Hf100": "O79 1.95, O94 2.06, O103 2.06, O112 2.07, O109 2.17, O88 2.27", "O116": "Hf91 1.97, Hf107 2.00", "Zr126": "O121 1.92, O109 2.00, N147 2.11, C127 2.54, C128 2.54, C131 2.55, C129 2.57, C130 2.58"}, "bader_charges_e": {"Hf100": 2.66, "O116": -1.27, "Zr126": 2.38}, "gap_eV": {"r²SCAN+rVV10": 4.02, "HSE06-D3(BJ)": 4.98}, "band_edges_from_the_vacuum_eV": {"r²SCAN+rVV10": {"highest_filled": -5.91, "lowest_empty": -1.89}, "HSE06-D3(BJ)": {"highest_filled": -6.5, "lowest_empty": -1.51}}, "dipole_e_Å": 0.6, "other_bonds_since_the_reactants": "Hf106–O122 formed"}, {"state": "the leaving gas", "is": "a molecule of C₂H₇N", "lengths_Å": {"H119–N138": 1.01}, "bonded_neighbours_Å": {"H119": "N138 1.01", "N138": "H119 1.01, C137 1.45, C139 1.45"}, "bader_charges_e": {"H119": 0.34, "N138": -1.03}, "homo_lumo_gap_eV": {"r²SCAN+rVV10": 5.15, "HSE06-D3(BJ)": 5.61}}]}, "structures": {"about": "Positions in Å of the reacting groups and the atoms that hold them, with the vacuum along +z. The slab is periodic in its plane, so two bonded atoms may be printed a cell apart. The minima and saddles are r²SCAN+rVV10's.", "the path's start": "O79 -1.05 6.66 12.83; O88 -3.13 7.38 14.07; Hf91 2.12 9.04 14.51; O94 -0.03 5.04 14.82; Hf100 -1.08 6.87 14.79; O103 0.92 7.42 14.96; Hf107 -0.60 10.90 15.23; O109 -1.51 8.91 15.59; O112 -2.36 5.41 15.54; O116 1.07 9.87 16.15; H119 0.69 9.14 16.71; Zr126 -2.08 9.00 17.89; C137 0.98 8.03 18.86; N138 -0.18 8.04 18.01; C139 -0.65 6.71 17.72; H140 0.84 7.40 19.76; H141 1.86 7.63 18.34; H142 1.22 9.04 19.20; H143 -0.66 6.06 18.61; H144 -1.71 6.69 17.37; H145 -0.03 6.17 16.99", "the saddle": "O79 -1.06 6.64 12.82; O88 -3.14 7.38 14.07; Hf91 2.09 9.07 14.55; O94 -0.03 5.04 14.83; Hf100 -1.08 6.86 14.78; O103 0.91 7.40 14.92; Hf107 -0.57 10.90 15.24; O109 -1.52 8.86 15.62; O112 -2.36 5.42 15.57; O116 1.02 9.83 16.14; H119 0.56 9.02 16.85; Zr126 -2.08 8.99 17.83; C137 1.19 8.36 18.80; N138 0.05 8.29 17.88; C139 -0.36 6.91 17.70; H140 1.02 7.77 19.71; H141 2.10 7.97 18.33; H142 1.38 9.39 19.09; H143 -0.33 6.35 18.64; H144 -1.43 6.81 17.38; H145 0.24 6.34 16.99", "the path's end": "O79 -1.05 6.65 12.82; O88 -3.13 7.38 14.06; Hf91 2.06 9.11 14.61; O94 -0.03 5.03 14.85; Hf100 -1.08 6.83 14.77; O103 0.91 7.39 15.04; Hf107 -0.50 10.90 15.27; O109 -1.53 8.76 15.70; O112 -2.37 5.42 15.57; O116 1.07 9.95 16.09; H119 0.32 8.12 16.95; Zr126 -2.13 8.97 17.79; C137 1.21 8.14 18.73; N138 0.01 7.91 17.90; C139 -0.41 6.50 17.98; H140 0.95 8.16 19.79; H141 1.94 7.35 18.56; H142 1.65 9.09 18.44; H143 -0.53 6.22 19.03; H144 -1.38 6.34 17.49; H145 0.33 5.84 17.52"}, "notes_on_the_results": {"doubts": ["The path's start lies 1.11 eV above the surface before the step. No path up to it was converged, so a higher saddle may lie there."]}, "run_times": ["search for the lowest product with the learned potential PET-MAD and D3(BJ), 2 runs (154 to 164 atoms): 561 to 621 s each on 16 vCPUs (Intel Xeon).", "first guesses at the step's saddles with the learned potential PET-MAD and D3(BJ), 2 runs (154 to 164 atoms): 741 to 966 s each on 16 vCPUs (AMD EPYC, Intel Xeon).", "relaxations with a learned potential, and not DFT, 2 runs (144 to 154 atoms): 22 to 80 s each on one shared H100.", "checks of the proposed structures with the learned potential PET-MAD and D3(BJ), 3 runs (154 to 164 atoms): 138 to 371 s each on 8 vCPUs (AMD EPYC, Intel Xeon).", "r²SCAN+rVV10 relaxation in our DFT code, with the learned potential PET-MAD choosing the steps, 11 runs (126 to 154 atoms): 44 to 325 s each on 16 vCPUs (AMD EPYC, Intel Xeon).", "r²SCAN+rVV10 single point in our DFT code, with a search for lower electronic states, 16 runs (126 to 154 atoms): 99 to 591 s each on 16 vCPUs (AMD EPYC, Intel Xeon).", "r²SCAN+rVV10 relaxation of a molecule in our DFT code, with the learned potential PET-MAD choosing the steps (38 atoms): 38 s on 16 vCPUs (AMD EPYC).", "r²SCAN+rVV10 single point of a molecule in our DFT code, with a search for lower electronic states (38 atoms): 39 s on 16 vCPUs (AMD EPYC).", "search for the step's paths with the learned potential PET-MAD and D3(BJ) (154 atoms): 5,763 s on 16 vCPUs (AMD EPYC).", "searches for saddles and their ends with a learned potential, and not DFT, 3 runs (154 atoms): 29 to 278 s each on one shared H100.", "turning groups about their bonds, with no energies: 3 s on 4 vCPUs (AMD EPYC).", "r²SCAN+rVV10 search for saddles and their ends in our DFT code, with the learned potential PET-MAD choosing the steps (154 atoms): 1,038 s on 16 vCPUs (AMD EPYC).", "r²SCAN+rVV10 relaxation of a molecule in our DFT code, with the learned potential PET-MAD choosing the steps, 2 runs (10 atoms): 29 to 34 s each on 8 vCPUs (AMD EPYC, Intel Xeon).", "r²SCAN+rVV10 single point of a molecule in our DFT code, with a search for lower electronic states, 2 runs (10 atoms): 22 to 30 s each on 8 vCPUs (AMD EPYC, AMD EPYC 9755).", "rev-vdW-DF2 single point in our DFT code, with a search for lower electronic states, 2 runs (144 to 154 atoms): 163 to 180 s each on 16 vCPUs (AMD EPYC, Intel Xeon).", "RPBE single point in our DFT code, with a search for lower electronic states, 2 runs (144 to 154 atoms): 106 to 141 s each on 16 vCPUs (AMD EPYC 9755, Intel Xeon).", "HSE06-D3(BJ) single point in our DFT code, with a search for lower electronic states, 2 runs (144 to 154 atoms): 23 s each on one H100.", "ωB97M-V single point in our DFT code, with a search for lower electronic states, 2 runs (144 to 154 atoms): 48 to 52 s each on one H100.", "rev-vdW-DF2 single point of a molecule in our DFT code, with a search for lower electronic states (10 atoms): 16 s on 8 vCPUs (AMD EPYC).", "RPBE single point of a molecule in our DFT code, with a search for lower electronic states (10 atoms): 7 s on 8 vCPUs (AMD EPYC).", "HSE06-D3(BJ) single point of a molecule in our DFT code, with a search for lower electronic states (10 atoms): 19 s on 8 vCPUs (AMD EPYC).", "ωB97M-V single point of a molecule in our DFT code, with a search for lower electronic states (10 atoms): 49 s on 8 vCPUs (AMD EPYC).", "rev-vdW-DF2 single points on 3 structures in our DFT code, with a search for lower electronic states (154 atoms): 221 s on 16 vCPUs (AMD EPYC).", "RPBE single points on 3 structures in our DFT code, with a search for lower electronic states (154 atoms): 213 s on 16 vCPUs (Intel Xeon).", "HSE06-D3(BJ) single points on 3 structures in our DFT code, with a search for lower electronic states (154 atoms): 69 s on one H100.", "ωB97M-V single points on 3 structures in our DFT code, with a search for lower electronic states (154 atoms): 149 s on one H100.", "r²SCAN+rVV10 force constants by finite differences in our DFT code, 4 runs (144 to 154 atoms): 379 to 1,933 s each on 16 vCPUs (AMD EPYC, AMD EPYC 9755, Intel Xeon).", "r²SCAN+rVV10 force constants by finite differences in our DFT code (10 atoms): 170 s on 8 vCPUs (AMD EPYC)."]}